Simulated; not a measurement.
{"formula": "ThRhSb", "space_group": "F-43m", "property": "phonon spectrum", "method": {"name": "harmonic phonons by finite displacements in r²SCAN+rVV10", "program": "The DFT code for the forces and phonopy 4.13 for the interpolation, with our own scripts for the force constants and sums", "known_error": "In our tests of r²SCAN on insulators without moments, the highest optical frequency at Γ, without any longitudinal shift, was typically 1.3% from the measured one (91 crystals) and the entropy at 298 K 1.2% (62), with nine in ten within about 6 and 4%, but one soft polar mode was 30% too low."}, "notes": ["The force constants are from frozen waves at 8 distinct wavevectors, on a superlattice that is at least 18 Å across.", "The LO–TO splitting is from Born charges and ε∞ found by perturbation theory with r²SCAN.", "The optical frequencies at Γ are without the shift of the longitudinal modes.", "The sums over the modes are given whether or not the crystal survives to each temperature, and leave out anharmonicity and thermal expansion.", "An instability between the calculated wavevectors could be missed, as could a weak one to a uniform strain.", "The Debye temperature is that of a Debye spectrum with the same mean frequency, and can lie far from the usual one, which rests on the sound waves.", "The dispersion's lines are in the reciprocal axes of the conventional cell, and run from Γ up to the wave that doubles the primitive cell. A point with * is interpolated, which is least sure for the lowest branches, and can make a real mode imaginary. At ζ = 0 the longitudinal modes have their shift for that direction.", "The vibrations are calculated without spin–orbit coupling, which can shift them with such heavy atoms.", "The remaining notes are on the crystal's structure and ground state.", "Without spin–orbit coupling, a narrow gap in r²SCAN+rVV10 of a compound of Sb, Te, Hg or Tl can be too wide as well as too narrow."], "values": {"has_imaginary_modes": false, "highest_frequency_cm-1": 168, "optical_frequencies_at_gamma_cm-1": [121, 121, 121, 152, 152, 152], "highest_longitudinal_frequency_at_gamma_cm-1": 162, "frequencies_at_zone_boundary_cm-1": {"X": [73, 73, 76, 97, 97, 133, 155, 155, 167], "L": [75, 75, 120, 122, 122, 129, 134, 134, 149]}, "dispersion_cm-1": {"(ζ, 0, 0)": {"ζ = 0": [0, 0, 0, 121, 121, 135, 152, 152, 162], "ζ = 1/4*": [23, 23, 55, 119, 119, 136, 153, 153, 157], "ζ = 1/2": [45, 45, 94, 114, 114, 130, 154, 154, 154], "ζ = 3/4*": [64, 64, 89, 105, 105, 131, 155, 155, 162], "ζ = 1": [73, 73, 76, 97, 97, 133, 155, 155, 167]}, "(ζ, ζ, 0)": {"ζ = 0": [0, 0, 0, 121, 121, 135, 152, 152, 162], "ζ = 1/4*": [34, 44, 71, 117, 124, 135, 145, 152, 158], "ζ = 1/2": [63, 74, 104, 106, 122, 135, 140, 140, 160], "ζ = 3/4*": [75, 80, 89, 100, 103, 127, 147, 154, 166], "ζ = 1": [73, 73, 76, 97, 97, 133, 155, 155, 167]}, "(ζ, ζ, ζ)": {"ζ = 0": [0, 0, 0, 121, 121, 135, 152, 152, 162], "ζ = 1/8*": [26, 26, 44, 121, 121, 134, 150, 150, 161], "ζ = 1/4": [49, 49, 82, 122, 122, 132, 145, 145, 159], "ζ = 3/8*": [67, 67, 110, 123, 123, 128, 138, 138, 154], "ζ = 1/2": [75, 75, 120, 122, 122, 129, 134, 134, 149]}}, "density_of_states": {"bin_width_cm-1": 10, "percent_of_modes": [0, 0, 0, 1, 2, 3, 5, 13, 2, 6, 10, 10, 11, 7, 11, 14, 5]}, "mean_frequency_cm-1": 115, "mean_frequency_by_element_cm-1": {"Th": 107, "Rh": 108, "Sb": 129}, "debye_temperature_of_the_mean_frequency_K": 220, "widest_gap_cm-1": 0, "zero_point_energy_meV_per_atom": 21.4, "vibrational_free_energy_meV_per_atom": {"50 K": 21, "100 K": 15, "200 K": -11, "298 K": -49, "600 K": -208, "1000 K": -479}, "vibrational_entropy_J_per_K_mol_atoms": {"50 K": 5.6, "100 K": 16.6, "200 K": 31.8, "298 K": 41.3, "600 K": 58.5, "1000 K": 71.2}, "isochoric_heat_capacity_J_per_K_mol_atoms": {"50 K": 11.2, "100 K": 19.8, "200 K": 23.5, "298 K": 24.3, "600 K": 24.8, "1000 K": 24.9}, "isochoric_specific_heat_at_298_K_J_per_g_K": 0.159, "mean_on_site_force_constant_N_per_m": {"Th": 175, "Rh": 75, "Sb": 127}, "rms_displacement_along_one_axis_at_298_K_Å": {"Th": 0.069, "Rh": 0.091, "Sb": 0.074}, "rms_displacement_along_one_axis_at_0_K_Å": {"Th": 0.028, "Rh": 0.041, "Sb": 0.034}}, "structure": {"cell": {"a": 6.679}, "sites": [["Th", "4a", 0, 0, 0], ["Rh", "4c", 0.25, 0.25, 0.25], ["Sb", "4b", 0.5, 0.5, 0.5]], "relaxed_in": "r²SCAN+rVV10", "starting_structure": "a calculated one from the Materials Project"}, "ground_state": {"method": "r²SCAN+rVV10", "program": "dft", "energy_above_hull_meV_per_atom": 0, "magnetic_order": "none"}, "notes_on_the_results": {"notes": ["The zone's boundary is listed only where a wave doubles the cell. The softest mode there has 60% of its kinetic energy on Th, 23% on Sb and 17% on Rh, and moves the atoms mostly across the wavevector. Th moves furthest.", "The spectrum has no gap wider than 6 cm⁻¹."]}, "run_times": {"this_property": ["r²SCAN+rVV10 single point (3 atoms, 1,024 k-points): 9 s on 4 vCPUs (AMD EPYC).", "r²SCAN+rVV10 single point, 23 runs: from 13 s (3 atoms, 1,024 k-points) to 45 s (12 atoms, 256 k-points) on 16 vCPUs (AMD EPYC), summing to 13 min.", "r²SCAN DFPT permittivity and Born charges with their ground state (3 atoms, 7×7×7 k-mesh, further k-points of its own for the field's response): 23 s on 4 vCPUs (AMD EPYC).", "phonopy, phonon spectrum and thermal properties from given force constants (3 atoms): 2 s on 4 vCPUs (AMD EPYC).", "phonopy, phonon density of states from given force constants (3 atoms): 2 s on 4 vCPUs (AMD EPYC).", "phonopy, phonon dispersion from given force constants (3 atoms): 2 s on 4 vCPUs (AMD EPYC).", "Together these used 3.5 vCPU-hours."]}}